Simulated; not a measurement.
{"formula": "RuGa2", "space_group": "Fddd", "property": "electronic permittivity and Born charges", "method": {"name": "HSE06 perturbation theory, with the ions held, on the structure from r²SCAN", "program": "dft", "known_error": "In our tests of HSE06 on 19 crystals without moments, the electronic permittivity was typically 2% from the measured one, and at worst 35% too low."}, "notes": ["The indices and the reflectance, at normal incidence, hold well below the gap and above the vibrations, and the polarisability is by Clausius and Mossotti's relation. A single permittivity is a mean over directions, and the single index and the reflectance follow from the mean electronic permittivity. The principal indices are listed lowest first, and the birefringence is their spread.", "Tensors have x along a and y in the plane of a and b, and a Born tensor is that of the atom at its site's listed position, with a row for each direction of the field.", "The structure's stability wasn't tested in HSE06.", "The remaining notes are on the crystal's structure and ground state.", "In an intermetallic compound, boride, carbide or silicide of a transition metal, the gap in r²SCAN can be too wide as well as too narrow."], "caution": "Some of these results are doubtful; see the notes after them.", "values": {"electronic_permittivity": 22.6, "refractive_index": 4.76, "principal_refractive_indices": [4.387, 4.671, 5.177], "birefringence": 0.791, "reflectance_below_the_gap": 0.426, "electronic_polarisability_Å3_per_formula_unit": 8.8, "electronic_permittivity_tensor": [[26.8, 0, 0], [0, 19.2, 0], [0, 0, 21.8]], "born_charges_e": [{"site": "Ru", "mean": -6.65, "tensor": [[-7.68, 0, 0], [0, -6.44, 0], [0, 0, -5.81]]}, {"site": "Ga", "mean": 3.32, "tensor": [[3.84, 0, -0.83], [0, 3.22, 0], [-0.56, 0, 2.91]]}]}, "structure": {"origin_choice": 2, "cell": {"a": 4.727, "b": 8.186, "c": 8.681}, "sites": [["Ru", "8a", 0.125, 0.125, 0.125], ["Ga", "16f", 0.125, 0.4554, 0.125]], "relaxed_in": "r²SCAN", "starting_structure": "a calculated one from the Materials Project"}, "ground_state": {"method": "r²SCAN", "program": "dft", "energy_above_hull_meV_per_atom": 0, "magnetic_order": "none"}, "notes_on_the_results": {"notes": ["Where the gap without exact exchange is narrow or closed, as it is here, HSE06's electronic permittivity can be far off."]}, "run_times": {"this_property": ["HSE06 single point (6 atoms, 96 k-points): 41 s on 16 vCPUs (Intel Xeon).", "HSE06 DFPT permittivity and Born charges with their ground state (6 atoms, 96 k-points, 8×8×8 k-mesh for the field's response in a reduced basis, 3×3×3 k-mesh for the exact exchange in that response): 17 min on 32 vCPUs (AMD EPYC).", "Together these used 9.4 vCPU-hours."]}}